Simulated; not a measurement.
{"material": "amorphous Al₀.₈Ti₀.₂O₁.₆ on 4H-SiC", "family": "amorphous insulators on GaN and silicon carbide", "design": {"channel": "4H-SiC", "host": "Al", "guest": "Ti", "share": 0.2, "nitrogen": 0}, "what": "one cell of amorphous Al₀.₈Ti₀.₂O₁.₆", "formula": "Al36Ti9O72", "method": "Quenched from the melt with the learned potential PET-MAD, which also gave the vibrations, and relaxed with its cell in r²SCAN (our DFT code). The gap with vibrations is from one snapshot, so its difference from the gap at rest is noisy. A gap is at Γ. It passes over one filled level for every 20 anions, and up to as many empty ones that are spread over fewer than ten atoms. Our DFT code is version 0.2.0, and VASP is version 6.6.1, in our patched build r10. PET-MAD gives forces in two ways, as the gradient of its energy and by a quicker direct prediction, which needn't agree with it. This cell was quenched with the gradient, and the glasses in the method's own check against measurements with the direct forces. The optical permittivity is from r²SCAN in VASP.", "check_against_measurements": {"summary": "Barriers for holes were compared with 18 photoemission values from three groups, mostly of simple oxides on GaN. A change of insulator within one group's values was 0.63 eV off, against 1.03 eV for predicting no change, but among the metal oxides alone it was hardly better than predicting no change. Barriers for electrons failed the same check (1.6 eV off, no better than no change), and oxynitrides, the interface's own dipole and the other properties are unchecked.", "properties": {"barrier for holes": {"bar": "missed, with an error in a change of 0.63 eV, where 0.5 was allowed and predicting no change gives 1.03", "least_change_taken_as_resolved": "0.65 eV"}}, "failed": {"barrier for electrons": "an error in a change of 1.63 eV, against a bar of 0.50 and 1.60 for predicting no change"}}, "known_limit": "Against 12 measured cases on GaN and SiC, ten of this method's conduction edges were within about 0.8 eV, as often high as low. MgO's was about 3 eV too low, and that of an oxide of Al and Ti 1.5 eV too high. So a change in the barrier for electrons between insulators was no better than predicting none.", "caveats": ["By our own rule, a cell is partly crystallised if its cations' strongest Bragg peak is over half a perfect crystal's. Glassy ones have 0.15 to 0.4 of it, and some lie between.", "The hybrid's gaps of these glasses can miss those of real films by about 2 eV either way. Silica's is 9.9 eV against a measured 8.9 (Afanas'ev and Stesmans, 2000), and MgO's barriers on GaN are 2.3 eV for holes and 0.1 for electrons, against a measured 1.2 and 2.8 (Supardan and colleagues, 2019)."], "quench_ps": 14.1, "partly_crystallised": false, "density_g_cm3": 3.213, "optical_permittivity_zz": 3.189, "gap_ev": {"r2scan": 3.706, "hse06": 5.046, "dielectric_dependent_pbe0": 6.501, "dielectric_dependent_pbe0_with_vibrations": 5.866}, "cations": {"Al": {"anions_around": 4.667, "median_bond_angstrom": 1.815}, "Ti": {"anions_around": 5.444, "median_bond_angstrom": 1.941}}, "largest_force_left_ev_angstrom": 0.025, "structure_from_learned_potential": {"lattice_angstrom": [[10.984, 0.0, 0.0], [0.0, 10.984, 0.0], [0.0, 0.0, 10.984]], "sites_fractional": [["O", 0.8699, 0.729, 0.0343], ["Al", 0.922, 0.599, 0.9571], ["O", 0.7153, 0.6336, 0.4273], ["O", 0.6731, 0.988, 0.8261], ["Al", 0.1394, 0.6449, 0.3299], ["O", 0.1653, 0.3383, 0.0465], ["Ti", 0.8981, 0.2977, 0.315], ["Ti", 0.9486, 0.8698, 0.038], ["Al", 0.6002, 0.6701, 0.5383], ["O", 0.418, 0.276, 0.6425], ["O", 0.2007, 0.9608, 0.7622], ["Al", 0.6782, 0.3953, 0.4247], ["O", 0.3411, 0.968, 0.2365], ["Al", 0.2395, 0.8714, 0.1523], ["O", 0.1879, 0.5237, 0.2371], ["O", 0.1926, 0.3779, 0.4683], ["Al", 0.4843, 0.4368, 0.9482], ["Al", 0.6762, 0.6888, 0.0129], ["O", 0.0251, 0.5108, 0.0371], ["Ti", 0.1554, 0.9595, 0.5703], ["O", 0.0136, 0.8615, 0.8718], ["O", 0.2478, 0.1055, 0.9696], ["O", 0.2355, 0.6386, 0.4571], ["O", 0.1224, 0.9286, 0.0549], ["O", 0.4897, 0.6248, 0.4272], ["Al", 0.7093, 0.1958, 0.5733], ["O", 0.5221, 0.6192, 0.97], ["O", 0.8515, 0.903, 0.7041], ["Al", 0.9964, 0.5257, 0.7005], ["O", 0.709, 0.7142, 0.8447], ["O", 0.6383, 0.8226, 0.592], ["Al", 0.0586, 0.3645, 0.5469], ["O", 0.5946, 0.3881, 0.0696], ["O", 0.0127, 0.1718, 0.082], ["O", 0.9059, 0.3081, 0.9339], ["O", 0.5976, 0.4556, 0.2993], ["O", 0.0872, 0.8009, 0.6219], ["Al", 0.3564, 0.5251, 0.4508], ["Al", 0.4763, 0.3875, 0.2118], ["O", 0.3669, 0.4105, 0.3313], ["O", 0.032, 0.0654, 0.6178], ["Ti", 0.4983, 0.4241, 0.6834], ["Al", 0.9567, 0.0884, 0.4633], ["Al", 0.6715, 0.0026, 0.9845], ["O", 0.1576, 0.5711, 0.6902], ["Al", 0.2053, 0.3569, 0.313], ["Al", 0.7284, 0.4647, 0.1076], ["Ti", 0.1115, 0.0021, 0.8887], ["O", 0.9837, 0.6747, 0.3622], ["O", 0.1481, 0.7868, 0.254], ["O", 0.814, 0.0559, 0.5432], ["O", 0.0341, 0.3598, 0.7088], ["Al", 0.1745, 0.1842, 0.0943], ["O", 0.3665, 0.8169, 0.0626], ["O", 0.4818, 0.8325, 0.8294], ["Al", 0.8831, 0.1508, 0.9821], ["Al", 0.8766, 0.6018, 0.4645], ["O", 0.4028, 0.0464, 0.7571], ["O", 0.0577, 0.9576, 0.4211], ["O", 0.5126, 0.0505, 0.019], ["O", 0.5183, 0.2281, 0.2018], ["Al", 0.7036, 0.5452, 0.796], ["Al", 0.3162, 0.0884, 0.3427], ["O", 0.2561, 0.6125, 0.9599], ["Al", 0.8038, 0.9812, 0.279], ["Al", 0.5861, 0.1449, 0.3199], ["O", 0.6978, 0.2327, 0.3975], ["O", 0.8372, 0.473, 0.7396], ["O", 0.8315, 0.8729, 0.3968], ["O", 0.538, 0.7734, 0.2531], ["Ti", 0.429, 0.1261, 0.5956], ["O", 0.6467, 0.0113, 0.2494], ["Ti", 0.6383, 0.8446, 0.7672], ["O", 0.5862, 0.1012, 0.6019], ["Al", 0.89, 0.0629, 0.7033], ["Al", 0.4015, 0.1142, 0.9082], ["O", 0.2623, 0.0711, 0.4979], ["O", 0.6068, 0.5816, 0.6671], ["O", 0.0447, 0.3421, 0.2553], ["O", 0.9852, 0.5102, 0.5408], ["O", 0.2374, 0.1984, 0.2481], ["Al", 0.7953, 0.8645, 0.5522], ["O", 0.457, 0.125, 0.4085], ["Al", 0.2695, 0.5661, 0.7994], ["Al", 0.3502, 0.8847, 0.7402], ["O", 0.8381, 0.9869, 0.0097], ["Al", 0.9911, 0.8353, 0.3338], ["O", 0.8671, 0.7153, 0.5892], ["Al", 0.9595, 0.7815, 0.7247], ["O", 0.972, 0.0944, 0.8475], ["O", 0.718, 0.1619, 0.0123], ["O", 0.3861, 0.5165, 0.6062], ["O", 0.971, 0.6429, 0.8114], ["Al", 0.2196, 0.7056, 0.6091], ["O", 0.3789, 0.4462, 0.0906], ["O", 0.8404, 0.3613, 0.1573], ["Al", 0.4005, 0.7192, 0.9336], ["O", 0.632, 0.8492, 0.0464], ["O", 0.7704, 0.5361, 0.9641], ["O", 0.8303, 0.4357, 0.392], ["O", 0.973, 0.2506, 0.4719], ["Ti", 0.5059, 0.8931, 0.1595], ["O", 0.3074, 0.8513, 0.5869], ["O", 0.5996, 0.4244, 0.8269], ["Al", 0.6063, 0.6269, 0.3021], ["O", 0.8863, 0.1163, 0.3121], ["O", 0.378, 0.4572, 0.8254], ["Al", 0.8903, 0.3266, 0.7773], ["O", 0.6894, 0.6139, 0.1616], ["O", 0.8101, 0.2083, 0.7064], ["O", 0.6372, 0.3569, 0.5746], ["Al", 0.5729, 0.2201, 0.0472], ["O", 0.3082, 0.7227, 0.7766], ["Ti", 0.216, 0.4961, 0.0735], ["Al", 0.9915, 0.3512, 0.0735], ["O", 0.9245, 0.9006, 0.2037], ["O", 0.4591, 0.2594, 0.9395]]}, "structure_after_r2scan": {"lattice_angstrom": [[10.827, 0.047, -0.08], [0.047, 11.079, -0.101], [-0.08, -0.101, 11.007]], "sites_fractional": [["O", 0.8702, 0.7282, 0.0358], ["Al", 0.923, 0.5992, 0.9562], ["O", 0.7134, 0.6368, 0.4297], ["O", 0.6778, 0.9814, 0.8271], ["Al", 0.1381, 0.6466, 0.3274], ["O", 0.17, 0.3361, 0.0548], ["Ti", 0.8992, 0.2965, 0.3145], ["Ti", 0.9482, 0.8701, 0.0431], ["Al", 0.5907, 0.6619, 0.5391], ["O", 0.4131, 0.2766, 0.6427], ["O", 0.2003, 0.9575, 0.767], ["Al", 0.6749, 0.394, 0.4212], ["O", 0.3411, 0.9664, 0.2404], ["Al", 0.2384, 0.8709, 0.1554], ["O", 0.1892, 0.5271, 0.2342], ["O", 0.2027, 0.3913, 0.4647], ["Al", 0.4834, 0.4354, 0.9456], ["Al", 0.6792, 0.6902, 0.0155], ["O", 0.0266, 0.5084, 0.0347], ["Ti", 0.1555, 0.9575, 0.5719], ["O", 0.0112, 0.8604, 0.8753], ["O", 0.2473, 0.1032, 0.9707], ["O", 0.2328, 0.6399, 0.4561], ["O", 0.1203, 0.9312, 0.0598], ["O", 0.4842, 0.6157, 0.4234], ["Al", 0.7099, 0.2019, 0.5736], ["O", 0.5238, 0.6211, 0.9684], ["O", 0.8544, 0.9039, 0.6896], ["Al", 0.9923, 0.53, 0.6968], ["O", 0.7105, 0.7138, 0.846], ["O", 0.6329, 0.8129, 0.5932], ["Al", 0.0704, 0.3685, 0.5477], ["O", 0.5959, 0.3868, 0.0659], ["O", 0.0126, 0.1727, 0.0824], ["O", 0.91, 0.3072, 0.9335], ["O", 0.6004, 0.4566, 0.2932], ["O", 0.0871, 0.8027, 0.6224], ["Al", 0.3451, 0.5149, 0.4495], ["Al", 0.4776, 0.3885, 0.2057], ["O", 0.3683, 0.4058, 0.3239], ["O", 0.0374, 0.0694, 0.6188], ["Ti", 0.4945, 0.4241, 0.6827], ["Al", 0.9634, 0.0947, 0.4635], ["Al", 0.6714, 0.0014, 0.9853], ["O", 0.1556, 0.5746, 0.6866], ["Al", 0.2069, 0.3544, 0.3087], ["Al", 0.7284, 0.4665, 0.1082], ["Ti", 0.1094, 0.0003, 0.8916], ["O", 0.9804, 0.6747, 0.3623], ["O", 0.1446, 0.7864, 0.2529], ["O", 0.82, 0.0789, 0.5388], ["O", 0.0393, 0.3636, 0.7074], ["Al", 0.1756, 0.1818, 0.0957], ["O", 0.3656, 0.8174, 0.065], ["O", 0.4814, 0.8347, 0.8352], ["Al", 0.8831, 0.1515, 0.9791], ["Al", 0.8766, 0.5937, 0.4612], ["O", 0.4035, 0.0461, 0.7552], ["O", 0.059, 0.9574, 0.4219], ["O", 0.5124, 0.0522, 0.0159], ["O", 0.5169, 0.2297, 0.1963], ["Al", 0.7018, 0.5444, 0.7986], ["Al", 0.3142, 0.0862, 0.3467], ["O", 0.2528, 0.6146, 0.96], ["Al", 0.8012, 0.9835, 0.2886], ["Al", 0.5821, 0.149, 0.3165], ["O", 0.697, 0.2357, 0.3916], ["O", 0.8386, 0.4738, 0.7423], ["O", 0.8301, 0.8756, 0.4057], ["O", 0.5379, 0.7741, 0.2577], ["Ti", 0.43, 0.1267, 0.5963], ["O", 0.643, 0.012, 0.2519], ["Ti", 0.6364, 0.8406, 0.7683], ["O", 0.5894, 0.1037, 0.6028], ["Al", 0.8877, 0.0657, 0.6956], ["Al", 0.3996, 0.1143, 0.9057], ["O", 0.2652, 0.0673, 0.501], ["O", 0.6044, 0.5795, 0.6693], ["O", 0.0455, 0.3465, 0.254], ["O", 0.9872, 0.5057, 0.5377], ["O", 0.2345, 0.194, 0.2519], ["Al", 0.792, 0.8366, 0.5523], ["O", 0.4561, 0.1312, 0.4084], ["Al", 0.2659, 0.5689, 0.8], ["Al", 0.351, 0.8849, 0.7422], ["O", 0.8402, 0.9875, 0.0111], ["Al", 0.9882, 0.8344, 0.3364], ["O", 0.8705, 0.7007, 0.5951], ["Al", 0.9622, 0.783, 0.7286], ["O", 0.9694, 0.0904, 0.8452], ["O", 0.7186, 0.1614, 0.0099], ["O", 0.3839, 0.5186, 0.6045], ["O", 0.973, 0.6446, 0.8136], ["Al", 0.2211, 0.705, 0.6082], ["O", 0.3813, 0.4514, 0.0863], ["O", 0.8416, 0.363, 0.1577], ["Al", 0.3991, 0.7201, 0.9354], ["O", 0.6331, 0.8502, 0.0505], ["O", 0.7701, 0.5368, 0.9653], ["O", 0.8288, 0.4348, 0.3927], ["O", 0.9914, 0.254, 0.4649], ["Ti", 0.5076, 0.8921, 0.1645], ["O", 0.3096, 0.8484, 0.589], ["O", 0.599, 0.4231, 0.8255], ["Al", 0.6036, 0.6265, 0.3019], ["O", 0.8889, 0.1178, 0.312], ["O", 0.3747, 0.4583, 0.8232], ["Al", 0.8961, 0.3289, 0.778], ["O", 0.6896, 0.6153, 0.163], ["O", 0.8089, 0.2132, 0.7116], ["O", 0.6346, 0.3581, 0.5704], ["Al", 0.5725, 0.2203, 0.043], ["O", 0.3092, 0.7223, 0.7779], ["Ti", 0.2149, 0.4977, 0.0716], ["Al", 0.9933, 0.3508, 0.0754], ["O", 0.9161, 0.8984, 0.2089], ["O", 0.4564, 0.2593, 0.9352]]}, "run_times": ["r²SCAN and HSE06 on the channel's crystal in our DFT code (8 atoms): 8 s on 16 vCPUs (Intel Xeon).", "melt and quench of the insulator on the channel with PET-MAD, 10 runs (284 atoms): 703 to 1,539 s each on 16 vCPUs (AMD EPYC, Intel Xeon).", "r²SCAN relaxation of the stack in our DFT code, 10 runs (380 atoms): 174 to 293 s each on 16 vCPUs (AMD EPYC, Intel Xeon).", "melt, quench and vibrations of the glass with PET-MAD, on its energy's gradient, 6 runs (117 atoms): 2,584 to 2,956 s each on 4 vCPUs (Intel Xeon).", "r²SCAN relaxation of the glass in our DFT code, 6 runs (117 atoms): 108 to 408 s each on 16 vCPUs (AMD EPYC, Intel Xeon).", "levels of the glass in our DFT code, once with HSE06 and twice with dielectric-dependent PBE0, 6 runs (117 atoms): 160 to 321 s each on 16 vCPUs (AMD EPYC, Intel Xeon)."]}